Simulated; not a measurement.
{"series": "Loss of Me from MMe4 as a radical, in the gas", "what_changes": "the central atom, M", "about": "These values are gathered from the members' own records, and the series may have further members that aren't given here. A pair of members is compared in the methods that have both. The methods disagree on it if two put it in opposite orders, each by more than any stated margin, and it's otherwise too close to tell if one is within that margin. Signs are counted likewise. A percentage is null where the mean size is within the margin. Agreement between methods doesn't show that they're right.", "quantities": [{"quantity": "the reaction's enthalpy at 298 K, in kJ/mol", "methods_and_checks": [{"for": ["TiMe4", "ZrMe4", "HfMe4", "VMe4", "TaMe4"], "about": "Single points, in Gaussian bases, on PBE0-D3(BJ) structures, with shared vibrational and spin–orbit terms. CCSD(T) is in a triple-zeta basis, with MP2's correction to quadruple zeta. A member may never have been made. The check that follows covers only the members that are marked as within it. On 30 measured transition metals' bond enthalpies (nearly all to F, Cl or methyl, and none of them to Zr or Hf), ωB97M-V is off by a mean of 18 kJ/mol (4.8%), and passes the marks that were set beforehand."}, {"for": ["SiMe4", "GeMe4", "SnMe4", "PbMe4"], "about": "Single points, in Gaussian bases, on PBE0-D3(BJ) structures, with shared vibrational and spin–orbit terms. CCSD(T) is in a triple-zeta basis, with MP2's correction to quadruple zeta. A member may never have been made. The check that follows covers only the members that are marked as within it. On 36 measured main-group bond enthalpies (nearly all to H, halogens or alkyls, and none of them to Ga or In), ωB97M-V is off by a mean of 10 kJ/mol (3.1%), and passes the marks that were set beforehand."}], "members": [{"member": "TiMe4", "note": "It's within the check.", "ωB97M-V": 255.4, "PBE0-D3(BJ)": 255.0, "r²SCAN-D4": 262.1, "ωB97M(2)": 264.1, "CCSD(T)": 267.8}, {"member": "ZrMe4", "ωB97M-V": 316.1, "PBE0-D3(BJ)": 304.8, "r²SCAN-D4": 292.3, "ωB97M(2)": 313.2, "CCSD(T)": 312.8}, {"member": "HfMe4", "ωB97M-V": 344.6, "PBE0-D3(BJ)": 330.2, "r²SCAN-D4": 318.8, "ωB97M(2)": 342.3, "CCSD(T)": 338.5}, {"member": "VMe4", "note": "It's within the check. CCSD(T) is unsure for VMe3, whose T1 diagnostic is 0.116.", "ωB97M-V": 211.1, "PBE0-D3(BJ)": 212.8, "r²SCAN-D4": 226.9, "ωB97M(2)": 232.3, "CCSD(T)": 233.6}, {"member": "TaMe4", "note": "It's within the check. In ωB97M-V, TaMe3 is a mixture of spins (⟨S²⟩ is 0.35, against 0.00 for a pure singlet), and its energy isn't corrected for that. The methods disagree on the spin of TaMe3: the triplet is lower in PBE0-D3(BJ). Every value is for the singlet.", "ωB97M-V": 300.7, "PBE0-D3(BJ)": 300.8, "r²SCAN-D4": 284.3, "ωB97M(2)": 303.0, "CCSD(T)": 290.4}, {"member": "SiMe4", "note": "It's within the check.", "ωB97M-V": 395.7, "PBE0-D3(BJ)": 372.7, "r²SCAN-D4": 356.8, "ωB97M(2)": 393.4, "CCSD(T)": 384.4}, {"member": "GeMe4", "note": "It's within the check.", "ωB97M-V": 337.6, "PBE0-D3(BJ)": 328.8, "r²SCAN-D4": 312.0, "ωB97M(2)": 344.4, "CCSD(T)": 340.0}, {"member": "SnMe4", "note": "It's within the check.", "ωB97M-V": 294.4, "PBE0-D3(BJ)": 284.9, "r²SCAN-D4": 266.1, "ωB97M(2)": 298.9, "CCSD(T)": 294.6}, {"member": "PbMe4", "note": "It's within the check.", "ωB97M-V": 240.5, "PBE0-D3(BJ)": 230.5, "r²SCAN-D4": 208.4, "ωB97M(2)": 245.6, "CCSD(T)": 240.0}], "agreement": {"margin": 4.0, "all methods": {"on_each_member's_sign": {"agree": 9, "disagree": 0}, "on_each_pair's_order": {"agree": 31, "disagree": 2, "too_close_to_tell": 3}}, "PBE0-D3(BJ) against ωB97M-V": {"on_each_member's_sign": {"agree": 9, "disagree": 0}, "on_each_pair's_order": {"agree": 34, "disagree": 0, "too_close_to_tell": 2}, "mean_difference": -8.4, "mean_absolute_difference_as_percent_of_the_mean_size": 2.9, "mean_absolute_difference_in_changes_between_members_as_percent_of_their_mean_size": 13.4}, "r²SCAN-D4 against ωB97M-V": {"on_each_member's_sign": {"agree": 9, "disagree": 0}, "on_each_pair's_order": {"agree": 34, "disagree": 1, "too_close_to_tell": 1}, "mean_difference": -18.7, "mean_absolute_difference_as_percent_of_the_mean_size": 7.9, "mean_absolute_difference_in_changes_between_members_as_percent_of_their_mean_size": 29.2}, "ωB97M(2) against ωB97M-V": {"on_each_member's_sign": {"agree": 9, "disagree": 0}, "on_each_pair's_order": {"agree": 35, "disagree": 0, "too_close_to_tell": 1}, "mean_difference": 4.57, "mean_absolute_difference_as_percent_of_the_mean_size": 2.1, "mean_absolute_difference_in_changes_between_members_as_percent_of_their_mean_size": 12.2}, "CCSD(T) against ωB97M-V": {"on_each_member's_sign": {"agree": 9, "disagree": 0}, "on_each_pair's_order": {"agree": 34, "disagree": 1, "too_close_to_tell": 1}, "mean_difference": 0.667, "mean_absolute_difference_as_percent_of_the_mean_size": 2.6, "mean_absolute_difference_in_changes_between_members_as_percent_of_their_mean_size": 18.1}}}, {"quantity": "the length of the bond that breaks, in Å", "methods_and_checks": ["Relaxed in PBE0-D3(BJ), in the DFT code. On 33 measured gas-phase bond lengths, PBE0-D3(BJ) is off by a mean of 0.009 Å (0.5%), and passes the marks that were set beforehand."], "members": [{"member": "TiMe4", "PBE0-D3(BJ)": 2.063}, {"member": "ZrMe4", "PBE0-D3(BJ)": 2.215}, {"member": "HfMe4", "PBE0-D3(BJ)": 2.199}, {"member": "VMe4", "PBE0-D3(BJ)": 2.007}, {"member": "TaMe4", "PBE0-D3(BJ)": 2.139}, {"member": "SiMe4", "PBE0-D3(BJ)": 1.876}, {"member": "GeMe4", "PBE0-D3(BJ)": 1.952}, {"member": "SnMe4", "PBE0-D3(BJ)": 2.149}, {"member": "PbMe4", "PBE0-D3(BJ)": 2.225}]}]}